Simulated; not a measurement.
{"formula": "K5Pa3Se8", "space_group": "R-3m", "property": "effective masses", "method": {"name": "r²SCAN+rVV10 without spin–orbit coupling or phonons, as the bare bands' conductivity masses, averaged over each edge's carriers at 300 K", "program": "The DFT code and BoltzTraP2 26.3.1"}, "notes": ["A carrier's mass is the harmonic mean over directions.", "The distance to the next band is the least at one k-point, among the states within 0.1 eV of the edge.", "The masses are averaged over magnetic domains.", "The moments are held in their order, which a real crystal may have lost at 300 K. Another order, even of nearly the same energy, can halve or double a heavy mass.", "Values are capped at 50 mₑ. A heavier mass is only rough, and the interpolation's noise can make it far too light.", "In reality an actinide's 5f bands are much changed by spin–orbit coupling and by correlation, which are left out, so the figures for any edge that is made of them are only a rough guide.", "The remaining notes are on the crystal's structure and ground state.", "Few compounds of Pa have been made, so a missing competing phase is likelier than usual.", "A partly filled 5f shell has several states in r²SCAN, and a calculation can end in one that is up to 0.1 eV per atom above the lowest, with another gap and another ranking of the magnetic orders.", "r²SCAN puts the filled 5f levels of protactinium too high and the empty ones too low, so the real gap may be much wider than r²SCAN's.", "r²SCAN+rVV10 can choose the wrong magnetic order, or give one to a crystal that really has none."], "caution": "Some of these results are doubtful; see the notes after them.", "values": {"electron_mass_mₑ": 9.7, "electron_masses_by_direction_mₑ": {"in the ab plane": 8.8, "along c": 12}, "electron_density_of_states_mass_mₑ": 8.0, "effective_density_of_conduction_states_at_300_K_per_cm3": 5.7e+20, "distance_to_the_next_conduction_band_of_its_spin_eV": 0.0, "hole_mass_mₑ": "over 50", "hole_masses_by_direction_mₑ": {"in the ab plane": "over 50", "along c": "over 50"}, "hole_density_of_states_mass_mₑ": 14, "effective_density_of_valence_states_at_300_K_per_cm3": 1.4e+21, "distance_to_the_next_valence_band_of_its_spin_eV": 0.02}, "structure": {"cell": {"a": 8.67, "c": 22.599}, "sites": [["K", "3a", 0, 0, 0], ["K", "3b", 0, 0, 0.5], ["K", "9d", 0.5, 0, 0.5], ["Pa", "9e", 0.5, 0, 0], ["Se", "6c", 0, 0, 0.2626], ["Se", "18h", 0.1545, 0.8455, 0.5961]], "relaxed_in": "r²SCAN+rVV10", "starting_structure": "a calculated one from the Alexandria database"}, "ground_state": {"method": "r²SCAN+rVV10", "program": "dft", "energy_above_hull_meV_per_atom": 44, "magnetic_order": "antiferromagnetic"}, "notes_on_the_results": {"notes": ["Holes: 160 mₑ in the ab plane and 94 along c, with a harmonic mean of 130. Their density-of-states mass, with all bands and valleys, is 14.5 mₑ. At the edge's own wavevector, the next band of its spin lies 0.05 eV lower. Among the states within 0.1 eV of the edge, that vertical distance falls to about 0.02 eV.", "The magnetic cell is twice as large as the crystal's primitive cell. That folds the bands, so the next band can be the same one, brought from another wavevector.", "The remaining notes are on the crystal's structure and ground state.", "The ground state's moments on protactinium are the spins alone, without the orbital moments that spin–orbit coupling brings. The real moments on protactinium, and their order, may be quite different, or they may vanish.", "In its magnetic order, a distortion strains the crystal by up to 0.4% and shifts atoms by up to 0.05 Å, which is averaged out in the structure that is given.", "The ground state's band edges weren't searched for again with spin–orbit coupling, so its gap with that may be too wide."], "on_the_method": {"known_error": "We have no test on magnets or on bands as narrow as its electrons' and holes', whose masses depend strongly on the functional, and whose real carriers often hop as small polarons."}}, "run_times": {"this_property": ["r²SCAN+rVV10 single point with band energies, 5 runs (32 atoms, 108 k-points, spin-polarised): from 9.2 min (bands at 166 k-points) to 17 min (bands at 71 k-points) on 16 vCPUs (Intel Xeon), summing to 66 min.", "BoltzTraP2, band interpolation and Boltzmann transport (32 atoms, 28 bands, 219 irreducible k-points): 7 s on 4 vCPUs (AMD EPYC).", "Together these used 18 vCPU-hours."]}}